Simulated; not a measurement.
{"formula": "C17H12O3S", "space_group": "P2_1", "property": "spin–orbit splittings at the band edges", "method": {"name": "r²SCAN with spin–orbit coupling", "program": "dft", "known_error": "In our tests on 11 semiconductors with no atom heavier than tellurium, r²SCAN's split-off energies were typically 5% under the measured ones (in Carrier and Wei, arXiv:cond-mat/0403409), while its gaps are usually too narrow, and its spin splittings have had only one test against measurement (Sakano et al., arXiv:1205.3005)."}, "notes": ["The bands, and so the gap, were made self-consistent with spin–orbit coupling, with no atom moved.", "Coordinates of k are in the reciprocal axes of the conventional cell."], "caution": "The crystal's structure or ground state is in some doubt; see the notes after the results.", "structure": {"cell": {"a": 10.794, "b": 5.38, "c": 11.258, "beta": 100.22}, "sites": [["C", "2a", 0.0212, 0.0132, 0.2599], ["C", "2a", 0.0783, 0.3605, 0.7006], ["C", "2a", 0.1164, 0.4337, 0.5854], ["C", "2a", 0.1357, 0.1653, 0.7657], ["C", "2a", 0.2115, 0.2821, 0.5392], ["C", "2a", 0.2244, 0, 0.7166], ["C", "2a", 0.238, 0.0363, 0.9992], ["C", "2a", 0.2507, 0.3523, 0.4329], ["C", "2a", 0.2568, 0.8257, 0.0725], ["C", "2a", 0.262, 0.0699, 0.6014], ["C", "2a", 0.3328, 0.2148, 0.0066], ["C", "2a", 0.3384, 0.2094, 0.3873], ["C", "2a", 0.3503, 0.9276, 0.5552], ["C", "2a", 0.369, 0.7953, 0.1527], ["C", "2a", 0.3882, -0.0035, 0.4483], ["C", "2a", 0.4464, 0.1822, 0.0847], ["C", "2a", 0.4645, 0.9724, 0.1588], ["H", "2a", 0.0068, 1.0268, 0.1617], ["H", "2a", 0.0241, 0.197, 0.3006], ["H", "2a", 0.1137, 0.9279, 0.2902], ["H", "2a", 0.1839, 0.6852, 0.0659], ["H", "2a", 0.2101, 0.5179, 0.3867], ["H", "2a", 0.3176, 0.3803, 0.9511], ["H", "2a", 0.3671, 0.2608, 0.3032], ["H", "2a", 0.3692, 0.5731, 0.7639], ["H", "2a", 0.3852, 0.6327, 0.2101], ["H", "2a", 0.3892, 0.7625, 0.6028], ["H", "2a", 0.457, 0.8855, 0.4127], ["H", "2a", 0.4796, 0.8203, 0.9106], ["O", "2a", 0.074, 0.6227, 0.5326], ["O", "2a", 0.2625, 0.8072, 0.7698], ["O", "2a", 0.4281, 0.4342, 0.7613], ["S", "2a", 0.0912, 0.0833, 0.9034]], "relaxed_in": "r²SCAN+rVV10", "starting_structure": "a measured one from the Crystallography Open Database"}, "values": {"r²SCAN_gap_without_the_coupling_eV": 1.09, "r²SCAN_gap_with_the_coupling_eV": 1.09, "valence_top_at": "near k = (0.5, 0, −0.33)", "conduction_bottom_at": "near k = (0, 0.42, 0)", "valence_spin_splitting_meV": 1, "conduction_spin_splitting_meV": 0}, "ground_state": {"method": "r²SCAN+rVV10", "program": "dft", "energy_above_hull_meV_per_atom": 214, "magnetic_order": "none"}, "notes_on_the_results": {"notes": ["Without the coupling, neither edge is a threefold level that lies clear of the other bands, so no split-off energy is given.", "Spins at the valence edge: the band's two branches lie within 1 meV of each other. The edge lies 0.095 Å⁻¹ from the zone-boundary point k = (0.5, 0, −0.5), where time reversal makes them meet, and 1.1 meV higher than the band there. That is more than the splitting, so the edge has been moved by something else, and no linear coefficient describes it.", "Spins at the conduction edge: the band's two branches lie within 1 meV of each other. The edge lies 0.097 Å⁻¹ from the zone-boundary point k = (0, 0.5, 0), where time reversal makes them meet, and 18 meV lower than the band there. That is more than the splitting, so the edge has been moved by something else, and no linear coefficient describes it.", "The remaining notes are on the crystal's structure and ground state.", "In our tests on crystals of molecules, so narrow a gap in r²SCAN+rVV10 was typically 25 to 40% narrower than HSE06's, which may itself be too narrow."]}, "run_times": {"this_property": ["r²SCAN single point, 2 runs (66 atoms): 14 s (16 k-points) and 38 s (72 k-points) on 16 vCPUs (Intel Xeon).", "r²SCAN single point with band energies, 3 runs (66 atoms, 16 k-points): from 48 s (bands at 52 k-points) to 63 s (bands at 61 k-points) on 16 vCPUs (Intel Xeon), summing to 2.7 min.", "r²SCAN+SOC single point with band energies (66 atoms, 16 k-points, with a search for the band edges over many further k-points): 6.3 min on 16 vCPUs (Intel Xeon).", "Together these used 2.6 vCPU-hours."]}}